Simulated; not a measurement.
{"formula": "MgCdSi2P4", "space_group": "I-4", "property": "point defect", "of": {"defect": "Li on Cd's site"}, "method": {"name": "HSE06 supercell at one k-point, with the atoms held where r²SCAN left them after a search in PBEsol, and corrected for its size", "program": "VASP 6.6.1, with our DFT code for the band gap and the permittivities, and pydefect 0.10.1 for the correction", "known_error": "Only two deep acceptors' levels were checked, which were 0.06 and 0.13 eV deeper than measured; it binds localised holes less deeply than our study in r²SCAN, by up to 2 eV in the widest gaps."}, "notes": ["Charges from +1 to −1 were calculated, in a supercell of 48 atoms whose images lie 10.4 Å apart. There, at one mean-value k-point, away from Γ, VASP relaxed six defect structures with PBEsol, and then, with r²SCAN, the best at each charge that the defect held. A relaxation stops, often at its first step in the second functional, once it is predicted to gain under 4 meV more in the first or 8 meV in the second, and that gain is counted. One that runs out of steps may have up to 50 meV left. The size correction (after Kumagai and Oba) uses a static permittivity of 10.9 to 11.1 by axis.", "Only the nearest neighbours are listed, so longer bonds may be left out.", "The remaining notes are on the crystal's structure and ground state.", "The gap in r²SCAN is typically 20 to 30% too narrow, by our tests."], "caution": "Some of these results are doubtful; see the notes after them.", "structure": {"cell": {"a": 5.702, "c": 10.355}, "sites": [["Mg", "2a", 0, 0, 0], ["Cd", "2c", 0, 0.5, 0.25], ["Si", "2b", 0, 0, 0.5], ["Si", "2d", 0, 0.5, 0.75], ["P", "8g", 0.2056, 0.253, 0.6231]], "relaxed_in": "r²SCAN", "starting_structure": "a calculated one from the Open Quantum Materials Database"}, "values": {"host_band_gap_eV": 2.11, "stable_charges": [0, -1], "further_charges_may_be_stable": true, "transition_levels": [{"charges": "0/-1", "above_valence_band_eV": null, "below_conduction_band_eV": null}]}, "ground_state": {"method": "r²SCAN", "program": "our DFT code", "energy_above_hull_meV_per_atom": 0, "magnetic_order": "none"}, "notes_on_the_results": {"notes": ["VASP then ran HSE06 on three of the defect's structures and on the perfect cell, with the atoms held. Those are the states that were stable in r²SCAN or might become so, and the hybrid hasn't tested any other charge. The valence-band top is the perfect cell's highest level, moved by r²SCAN's step from its k-point to the true top, and the gap of 2.1 eV is HSE06's by our DFT code.", "A carrier is widely spread in the hybrid. In so small a cell its exchange with itself and the size correction then make its level too deep, so that isn't settled. In our tests such acceptors came out 0.15 to 0.35 eV deeper than measured.", "As the Fermi level rises through the gap, the defect's charge goes from 0 to −1. (0/−1) isn't settled, and came out 0.22 eV above the valence-band top and 1.89 eV below the conduction-band bottom. No positive state was found to be stable in the gap (but no starting structure put a second hole into the first one's distortion).", "Counting from the valence-band top, the study from r²SCAN's energies, in the same gap, has (0/−1) at 0.30 eV. That study's energy at a charge of 0 isn't plain r²SCAN's, whose self-interaction tends to spread a carrier. The trapped hole's energy is taken from its orbital, as calculated in the same structure without that carrier.", "At a charge of −1, it has 4 P at 2.49 Å, where Cd had 4 P at 2.57 Å. At a charge of 0, with one unpaired electron and 49% of the atoms' spin on three P, it has 4 P at 2.49 to 2.51 Å, where Cd had 4 P at 2.57 Å.", "At a charge of 0 a carrier has a wide orbital, which in so small a cell gains up to 0.13 eV too much by exchange with itself, so it may be bound that much less."]}, "run_times": {"this_property": ["Our DFT code, r²SCAN single point (8 atoms, 4×4×4 k-mesh): 4 s on 4 vCPUs (AMD EPYC 9R05).", "Our DFT code, HSE06 single point with band energies (8 atoms, 4×4×4 k-mesh, bands at 2 k-points): 31 s on 16 vCPUs (AMD EPYC).", "Our DFT code, r²SCAN single point with band energies (8 atoms, 5×5×5 k-mesh, bands at 4 k-points): 8 s on 4 vCPUs (Intel Xeon 6975P-C).", "Our DFT code, r²SCAN DFPT Γ-point phonons, permittivity and Born charges with their ground state (8 atoms, 5×5×5 k-mesh, further k-points of its own for the field's response): 2.2 min on 4 vCPUs (Intel Xeon Platinum 8488C).", "pydefect, finite-size charge corrections, 13 runs: 2 to 3 s each on 4 vCPUs, summing to 28 s.", "Its runs, timed or not, include those on the perfect crystal, and the semilocal search for the defect's structures."]}}